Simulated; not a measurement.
{"formula": "LuBi3O6", "space_group": "R-3", "property": "surface energy and band edges", "of": {"face": "(2 1 -3 4)", "termination": "O, with O at 0.15 Å and Bi2O at 0.26 Å beneath it as cut"}, "method": {"name": "r²SCAN on a slab, with HSE06 for the band edges that are marked so", "program": "dft", "known_error": "In our tests on ten faces, ionisation energies were on average 0.4 eV off in HSE06 and 0.8 in r²SCAN, and up to 1.1 and 1.7 too low (MgO), and seven faces' affinities 0.3 and 0.4 eV off on average, and up to 0.9 and 1.2; the surface energy is untested."}, "notes": ["The band edges are the crystal's own, and leave out the face's states in the gap.", "The slab is bare and stoichiometric. A learned potential (PET-OMat) chose its cut and starting positions, from which r²SCAN relaxed it, with its middle held. A reconstruction may have been missed.", "The remaining notes are on the crystal's structure and ground state.", "With spin–orbit coupling a gap in r²SCAN is usually too narrow, so it needn't be nearer the real one than the gap without."], "caution": "Some of these results are doubtful; see the notes after them.", "values": {"surface_energy_J_per_m2": 0.5, "ionisation_energy_eV": 4.7, "electron_affinity_eV": 1.95, "ionisation_energy_hse06_eV": 5.15, "electron_affinity_hse06_eV": 1.69, "gap_at_face_eV": 2.61, "empty_surface_states_below_conduction_bottom_eV": 0.14, "tensile_surface_stress_averaged_over_directions_N_per_m": 0.7, "outer_atoms_move_out_from_slab_middle_A": {"O": -0.91}}, "structure": {"cell": {"a": 10.336, "c": 10.951}, "sites": [["Lu", "3a", 0, 0, 0], ["Lu", "3b", 0, 0, 0.5], ["Bi", "18f", 0.0494, 0.257, 0.2058], ["O", "18f", 0.021, 0.1737, 0.869], ["O", "18f", 0.0526, 0.202, 0.3921]], "relaxed_in": "r²SCAN", "starting_structure": "a calculated one from the Materials Project", "slab": {"atoms": 160, "thickness_A": 17.0, "surface_cell": {"a": 7.0, "b": 22.72, "gamma": 86.8}}}, "ground_state": {"method": "r²SCAN", "program": "dft", "energy_above_hull_meV_per_atom": 67, "magnetic_order": "none"}, "notes_on_the_results": {"notes": ["Relaxing forms new Bi–O bonds of 2.09 Å in place of severed ones.", "It moves O atoms by up to 1.8 Å, so the values are of a face that has rearranged, and may no longer end as it was cut.", "The surface energy isn't converged with thickness: a thinner slab gives 0.59 J/m².", "The surface stress isn't converged with thickness: a thinner slab gives 0.4 N/m.", "The cut breaks 7.6 Bi–O (2.12 to 2.43 Å) and 2.5 Lu–O (2.22 Å) bonds per nm², besides 2.5 Bi–O (2.71 to 2.88 Å) contacts, for the two new faces together.", "The values leave out spin–orbit coupling, which takes the crystal's gap from 2.75 to 2.50 eV, and can move both band edges.", "The remaining notes are on the crystal's structure and ground state.", "Without spin–orbit coupling, a wide gap in r²SCAN of an oxide of Bi is typically within about 10% of the measured edge of absorption."]}, "run_times": {"this_property": ["The learned potential PET-OMat, first guess at the structure, which DFT may not use (20 atoms): 9 s on 4 vCPUs (AMD EPYC).", "The learned potential PET-OMat, screening and relaxations of candidate slabs, 4 runs (at most 128 atoms): from 3.4 min (1 face) to 9.3 min (14 faces) on 16 vCPUs (AMD EPYC), summing to 20 min.", "r²SCAN relaxation in a fixed cell, 5 runs (cell with vacuum): from 53 s (60 atoms, 6 k-points, 11 steps) to 5.2 min (160 atoms, 3 k-points, 16 steps) on 16 vCPUs (AMD EPYC), summing to 12 min.", "r²SCAN single point, 12 runs: from 11 s (20 atoms, 52 k-points) to 3.7 min (60 atoms, 64 k-points, cell with vacuum) on 16 vCPUs (AMD EPYC), summing to 17 min.", "r²SCAN single point, 3 runs (20 atoms): from 15 s to 19 s (both of those: 36 k-points) on 4 vCPUs (AMD EPYC), summing to 52 s.", "r²SCAN single point with band energies, 2 runs (cell with vacuum): 3.2 min (160 atoms, 3 k-points, bands at 11 k-points) and 6.0 min (180 atoms, 4 k-points, bands at 14 k-points) on 16 vCPUs (AMD EPYC).", "r²SCAN single point with band energies, 2 runs (20 atoms, bands at 1 k-point): 10 s (54 k-points) and 10 s (3×3×3 k-mesh) on 4 vCPUs.", "HSE06 single point with band energies (20 atoms, 54 k-points, bands at 1 k-point): 31 s on 16 vCPUs (AMD EPYC).", "HSE06 single point (100 atoms, 2 k-points, cell with vacuum): 3.3 min on 16 vCPUs (AMD EPYC).", "Together these used 17 vCPU-hours.", "These runs were for 5 cuts of its faces together."]}}